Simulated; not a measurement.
{"formula": "Ce2N2Te", "space_group": "I4/mmm", "property": "Bader charges", "method": {"name": "r²SCAN, with Bader's analysis of the density", "program": "our DFT code", "known_error": "In our tests on over 100 crystals, our DFT code's and VASP's mean charges of an element differed by 0.01 e in the median, and by about 0.3 e at most, in perchlorates, where our DFT code's match a calculation with all the electrons."}, "notes": ["A Bader charge is not an oxidation state: in a salt it's usually smaller, and in an alloy it also counts how the atoms share the space.", "Our own script averages the atoms' charges, and gives any maximum of the density on a bond between two like atoms of a non-metal or metalloid to those atoms.", "The values leave out spin–orbit coupling.", "The remaining notes are on the crystal's structure and ground state.", "With spin–orbit coupling a gap in r²SCAN is usually too narrow, so it needn't be nearer the real one than the gap without."], "caution": "The crystal's structure or ground state is in some doubt; see the notes after the results.", "values": {"mean_charges_e": {"Ce": 1.97, "N": -1.43, "Te": -1.09}, "mean_basin_volumes_Å3": {"Ce": 18.4, "N": 13.1, "Te": 39.3}}, "structure": {"cell": {"a": 3.998, "c": 12.795}, "sites": [["Ce", "4e", 0, 0, 0.3361], ["N", "4d", 0, 0.5, 0.25], ["Te", "2a", 0, 0, 0]], "relaxed_in": "r²SCAN", "starting_structure": "a calculated one, made by putting other elements into a structure from the Materials Project or the Crystallography Open Database and relaxing it with the learned potential PET-OMat"}, "ground_state": {"method": "r²SCAN", "program": "our DFT code", "energy_above_hull_meV_per_atom": 0, "magnetic_order": "none"}, "repeats": [{"of": "Bader's analysis", "report": ["The program critic2 divided VASP's r²SCAN density of our DFT code's structure among the atoms by Bader's method.", "Bader charges, in e, as each element's mean: Ce +1.96, N −1.42 and Te −1.08."]}], "notes_on_the_results": {"notes": ["The remaining notes are on the crystal's structure and ground state.", "Without spin–orbit coupling, a narrow gap in r²SCAN of a compound of Sb, Te, Hg or Tl can be too wide as well as too narrow."]}, "run_times": {"this_property": ["Our DFT code, r²SCAN single point with Bader charges (5 atoms, 400 k-points): 14 s on 4 vCPUs (Intel Xeon)."]}}